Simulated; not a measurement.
{"formula": "ZnFe3O(PO4)3", "space_group": "P2_1/m", "property": "refractive index and optical absorption", "method": {"name": "r²SCAN+U by independent particles, moved to HSE06's gap, without excitons, local fields, phonons or spin–orbit coupling", "program": "dft", "known_error": "We have no test on magnets, and in our tests on 54 other crystals with direct gaps over 1.2 eV, it missed the refractive index measured below the gap by 3% on average."}, "notes": ["In a magnet one shift for all transitions is crude, and those within an ion's own shell, which colour many such crystals, are missing.", "The onsets share the error of HSE06's gap. In our tests on 44 magnetic insulators of 3d metals, HSE06 missed the measured gap, mostly an edge of absorption, by 0.7 eV on average, and was usually too wide.", "Coordinates of k are in the reciprocal axes of the conventional cell.", "The remaining notes are on the crystal's structure and ground state.", "In our tests on oxides, the gap in r²SCAN with a U missed measured ones by 0.5 eV on average, and was about as often too wide as too narrow.", "r²SCAN+U can choose the wrong magnetic order, or give one to a crystal that really has none."], "structure": {"cell": {"a": 7.602, "b": 6.325, "c": 9.855, "beta": 102.44}, "sites": [["Zn", "2e", 0.3729, 0.25, 0.7983], ["Fe", "2a", 0, 0, 0], ["Fe", "2e", 0.3465, 0.25, 0.2223], ["Fe", "2e", 0.7875, 0.25, 0.4149], ["P", "2e", 0.2198, 0.25, 0.5105], ["P", "2e", 0.6741, 0.25, 0.0906], ["P", "2e", 0.7361, 0.25, 0.7461], ["O", "2e", 0.0338, 0.25, 0.4133], ["O", "2e", 0.1236, 0.25, 0.1033], ["O", "2e", 0.3607, 0.25, 0.4223], ["O", "2e", 0.4905, 0.25, -0.0082], ["O", "2e", 0.6172, 0.25, 0.235], ["O", "2e", 0.7865, 0.25, 0.6051], ["O", "2e", 0.9123, 0.25, 0.8604], ["O", "4f", 0.2139, 0.5491, 0.9133], ["O", "4f", 0.247, 0.0634, 0.6153], ["O", "4f", 0.3809, 0.5608, 0.2333]], "relaxed_in": "r²SCAN+U (U = 2.5 eV on Fe)", "starting_structure": "a calculated one from the Materials Project"}, "values": {"refractive_index_at_long_wavelengths": 1.85, "electronic_permittivity": 3.41, "refractive_index_at_589_nm": 1.9, "refractive_index_at_589_nm_by_polarisation": {"at 29° from c": 1.86, "along b": 1.9, "at 41° from a": 1.94}, "birefringence_at_long_wavelengths": 0.064, "birefringence_at_589_nm": 0.075, "abbe_number": 20, "onset_of_direct_absorption_at_1_per_μm_eV": 3.73, "onset_above_band_gap_eV": 0.46, "onset_of_direct_absorption_at_10_per_μm_eV": 4.04, "direct_absorption_at_589_nm_per_μm": 0, "efficiency_of_an_ideal_solar_cell_0.5_μm_thick_by_direct_absorption_percent": 0.6}, "ground_state": {"method": "r²SCAN+U", "program": "dft", "energy_above_hull_meV_per_atom": 40, "magnetic_order": "ferrimagnetic"}, "notes_on_the_results": {"notes": ["Every transition is moved up by 1.10 eV, which makes the least direct gap 3.51 eV, as in HSE06. The band gap in HSE06 is 3.27 eV, and without a phonon or the flip of a spin nothing is absorbed between the two.", "The transition across r²SCAN+U's least direct gap, at a point near k = (0.04, 0.46, 0.43), is forbidden or nearly so: its Kane energy 2|p|²/m is under 0.01 eV. The first transition at that point whose mean Kane energy is 1 eV or more lies 2.63 eV higher.", "Some polarisation reaches 1 per μm at 3.64 eV, and at 3.78 eV all of them do, a spread of 0.14 eV. The first polarisation lies along b and the last perpendicular to the ab plane, 90° apart.", "Up to 11 eV, the mean ε₂, smoothed by 0.1 eV, has a peak of 2.7 at 5.0 eV."]}, "run_times": {"this_property": ["HSE06 single point with band energies (40 atoms, 18 k-points, bands at 7 k-points, spin-polarised): 3.1 min on 16 vCPUs (Intel Xeon).", "r²SCAN+U single point with independent-particle optics (40 atoms, 96 k-points, 294 bands, k·p interpolation between the k-points, spin-polarised): 4.2 min on 16 vCPUs (Intel Xeon).", "r²SCAN+U single point with independent-particle optics (40 atoms, 96 k-points, 1 k-point for the optics, 84 empty bands, spin-polarised): 1.8 min on 16 vCPUs (Intel Xeon).", "Together these used 2.4 vCPU-hours."]}}